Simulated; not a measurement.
{"molecule": "Ti(SiH3)4", "what": "How tetrakis(silyl)titanium ionises, takes up an electron and breaks into ions, in the gas", "formula": "H12Si4Ti", "ligands": {"SiH3": "silyl"}, "about": "Each species is calculated as one molecule in vacuum, in its lowest form found. Molecules are chosen to fill series, and some have never been made.", "series": ["The ions of M(SiH3)4, in the gas", "The ions of TiX4, in the gas", "The ions of Ti(SiH3)₄₋ₙClₙ, in the gas", "The ions of Ti(SiH3)₄₋ₙ(NMe2)ₙ, in the gas", "The ions of Ti(SiH3)₄₋ₙ(OMe)ₙ, in the gas", "Ions by the loss of SiH3 from M(SiH3)4, in the gas", "Ions by the loss of X from TiX4, in the gas"], "method": {"program": "PySCF 2.15.1, with density fitting. Our own code converges most of its orbitals, by direct minimisation, moves the atoms, and does some of its sums in a faster order.", "structures": "Relaxed in ωB97X-D3(BJ) and def2-TZVP (def2-SVP on C and H past 12 atoms), with core potentials beyond Kr, and with diffuse s and p functions for an anion. Differences of its forces gave the harmonic vibrations. Hirshfeld's charges and spins rest on spherical, spin-restricted Hartree–Fock atoms in their ground configurations, with fractional fillings.", "search": "A neutral's shapes, conformers and spins were searched with the learned potential OrbMol-v2, and then with DFT. Each ion was relaxed in its likely spins, first in def2-SVP, from the neutral's structure, from forms that the potential proposed and, with up to 8 atoms, from stretched and bent ones. It's the lowest form that any start reached, even if its bonds changed. Other isomers weren't searched for, and may lie lower. For Ti(SiH3)3⁺, a low form with other bonds that the search had passed over was then tried in ωB97M-V. Whatever its spin, such a further form is given only if, with the shared terms, it's over 0.05 eV below the first in ωB97M-V, and below it in another functional too.", "energies": "Differences of single points on those structures, with all electrons and scalar relativity (X2C), in x2c-TZVPPall with diffuse s, p and d functions (on H, x2c-TZVPall with a diffuse s). Each electronic state is the lowest found in ωB97X-D3(BJ), and the other methods start from it. Open shells are unrestricted, and so is a singlet where that was found to lower it. The main method is ωB97M-V, whose VV10 term is added after convergence, and B2GP-PLYP is a double hybrid. Each species has the spin that is lowest in ωB97M-V, unless all three other functionals put another lower. PBE0, and r²SCAN more so, tend to spread a hole or an extra electron too widely, which makes such ions too stable. An anion counts only if it holds its electron, in ωB97M-V and at its own structure, since the energy of one that doesn't depends on the basis.", "CCSD(T)": "On BHandHLYP's determinant of the same state, in x2c-QZVPPall with diffuse s to f functions (on H, x2c-TZVPPall with diffuse s and p). The empty orbitals are cut to the natural ones with fillings over about 10⁻⁴, and MP2 adds the rest. The valence is correlated, with the outer core of groups 1 to 12 and the filled d shell of groups 13 and 14. It isn't extrapolated to a complete basis.", "shared_terms": "Every method's value includes the same spin–orbit shift, from two-component X2C with Boettger's screening, in a split-valence basis, with 30% exact and 70% non-collinear Slater exchange, whose spin part is scaled where a transition metal's spin would otherwise change. In tests that scaling itself lowered a state by up to 0.14 eV (2% of an ionisation energy), and which states had it isn't recorded. The shift can also miss much of a degenerate level's lowering, which matters most in small radicals of heavy metals. Adiabatic values and thresholds are for 0 K, with the same unscaled zero-point energies. Vertical ones have none. An affinity is positive where the anion lies below the neutral.", "neutrals_whose_search_was_refined_in_PBE0-D3(BJ)_in_dft": ["Ti(SiH3)4", "Ti(SiH3)3", "SiH3"]}, "checks_against_measurements": ["On 24 measured vertical ionisation energies of transition metals' compounds (d⁰ and d¹⁰ halides and oxides, metallocenes and two carbonyls), ωB97M-V is off by a mean of 0.22 eV (2.3%), which passes the limit of 5% that was set beforehand, as do its trends. It had no case like this one, so this counts as unchecked.", "On 23 measured adiabatic ionisation energies of transition metals' compounds (small oxides, carbonyls, Cp compounds and three monofluorides), ωB97M-V is off by a mean of 0.22 eV (2.9%), which passes the limit of 5% that was set beforehand, as do its trends. It had no case like this one, so this counts as unchecked.", "On 36 measured adiabatic electron affinities of transition metals' compounds (mostly oxides and carbonyls, with only two halides), ωB97M-V is off by a mean of 0.20 eV (9.8%), which passes the limit of 12% that was set beforehand, as do its trends. It had no case like this one, so this counts as unchecked.", "On 14 measured vertical detachment energies (two thirds of them of metal halides' closed-shell anions), ωB97M-V is off by a mean of 0.13 eV (2.7%), but that is too few to judge. It gave no value for 1 more. Its mean signed error is -2.0%, and its largest is 0.22 eV. Its differences between related molecules are 17% off, and 5 of the 5 that are clearly not zero have the right sign. The other methods' mean errors are PBE0-D3(BJ) 11.1% on 14, r²SCAN-D4 15.0% on 14, B2GP-PLYP-D3(BJ) 5.4% on 14, CCSD(T) 1.2% on 14.", "On 16 measured thresholds of dissociative ionisation (of halomethanes, three hydrides and three carbonyls), ωB97M-V is off by a mean of 0.25 eV (2.1%), which passes the limit of 3% that was set beforehand, as do its trends. It had no case like this one, so this counts as unchecked.", "Vertical affinities and the other thresholds have no check of their own."], "check_of_the_search": "120 of these molecules, of up to 25 atoms, were drawn at random and calculated again from other starts, with twice the search. Of 63 main-group ones, 59 kept their ionisation energies and adiabatic affinity within 0.05 eV (about 0.5% of an ionisation energy), and in 1 a value changed by over 0.2 eV or only one search found the ion. Of 57 with a transition metal, 54 kept their ionisation energies and adiabatic affinity within 0.05 eV (about 0.5% of an ionisation energy), and in none a value changed by over 0.2 eV or only one search found the ion.", "check_in_a_second_code": "Psi4 1.11 repeated ωB97M-V's single points for 56 small molecules drawn at random, from its own first guess and with no search for the electronic state. Of 99 adiabatic ionisation energies and affinities, 88 agree within 0.02 eV (about 0.2% of an ionisation energy, or 1% of an affinity), and 9 differ by over 0.1 eV. In 8 of those Psi4's total energies are the higher, as they would be if it stopped in a higher state. The median difference is 0.3 meV. ", "doubts": ["Some of these results are doubtful; see the notes after them."], "ionisation": {"vertical_ionisation_energy": {"eV": {"ωB97M-V": 8.8, "PBE0-D3(BJ)": 8.57, "r²SCAN-D4": 8.47, "B2GP-PLYP-D3(BJ)": 9.31, "CCSD(T)": 8.94}, "agreement": "They agree on its sign, and span 0.84 eV (10% of ωB97M-V's).", "of_which_eV": {"spin–orbit": 0.0}}, "adiabatic_ionisation_energy": {"the_ion_is": "rearranged", "eV": {"ωB97M-V": 5.0, "PBE0-D3(BJ)": 5.07, "r²SCAN-D4": 5.42, "B2GP-PLYP-D3(BJ)": 5.41, "CCSD(T)": 5.44}, "agreement": "They agree on its sign, and span 0.44 eV (9% of ωB97M-V's).", "of_which_eV": {"zero-point": 0.26, "spin–orbit": 0.0}}, "the_ion's_relaxation_from_the_neutral's_structure_in_ωB97M-V_eV": -4.06, "the_orbital_that_is_emptied_in_ωB97M-V": {"percent_on": {"Si 3p": 48, "Ti 3d": 36, "H 1s": 7, "Si 3s": 5, "beyond the free atoms' filled and partly filled shells": 5}, "rms_radius_Å": 2.2, "without_that_electron_it_is_a": "doublet"}, "notes": ["Ti(SiH3)4⁺ has 1 stretched or broken Si–H bond (2.69 Å), 4 new Ti–H contacts at a bonding distance (1.91, 1.92, 1.98, 2.01 Å), 2 new Si–Si contacts at a bonding distance (2.31, 2.40 Å) and 1 new Si–H contact at a bonding distance (1.57 Å).", "A spectrum is unlikely to show the adiabatic value, since that form is so unlike the neutral, and a barrier may lie between them."]}, "attachment": {"vertical_electron_affinity": {"eV": {"ωB97M-V": 2.78, "PBE0-D3(BJ)": 2.61, "r²SCAN-D4": 2.39, "B2GP-PLYP-D3(BJ)": 2.32, "CCSD(T)": 2.57}, "agreement": "They agree on its sign, and span 0.46 eV (17% of ωB97M-V's).", "of_which_eV": {"spin–orbit": 0.0}}, "adiabatic_electron_affinity": {"eV": {"ωB97M-V": 3.17, "PBE0-D3(BJ)": 3.03, "r²SCAN-D4": 2.8, "B2GP-PLYP-D3(BJ)": 2.71, "CCSD(T)": 2.93}, "agreement": "They agree on its sign, and span 0.46 eV (15% of ωB97M-V's).", "of_which_eV": {"zero-point": 0.03, "spin–orbit": 0.0}}, "anion's_vertical_detachment_energy": {"eV": {"ωB97M-V": 3.44, "PBE0-D3(BJ)": 3.23, "r²SCAN-D4": 2.97, "B2GP-PLYP-D3(BJ)": 2.96, "CCSD(T)": 3.17}, "agreement": "They agree on its sign, and span 0.48 eV (14% of ωB97M-V's).", "of_which_eV": {"spin–orbit": 0.0}}, "the_ion's_relaxation_from_the_neutral's_structure_in_ωB97M-V_eV": -0.37, "the_extra_electron's_orbital_in_the_relaxed_anion_in_ωB97M-V": {"percent_on": {"Ti 3d": 95}, "rms_radius_Å": 1.2, "without_that_electron_it_is_a": "singlet"}}, "breaking": {"a_threshold_is": "The least energy that an electron has to bring, for two parts at rest in their lowest forms. An ion can appear later than that, since no barrier or rate of breaking is calculated, and attachment happens only at the molecule's resonances, which aren't calculated either. A negative threshold means that the step gives out energy. To break a bond into neutrals or an ion pair, an electron usually has to excite the molecule first, which can take several eV more than the energy given. Only the breaks that are listed were calculated, and another, such as one within a ligand or the loss of H2 or HX, may need less.", "breaks": [{"parts": [{"species": "Ti(SiH3)3", "name": "tris(silyl)titanium", "spins": {"Ti(SiH3)3": "doublet", "Ti(SiH3)3⁺": "triplet", "Ti(SiH3)3⁻": "triplet"}, "in_ωB97M-V_eV": {"adiabatic ionisation energy, to Ti(SiH3)3⁺ (rearranged)": 5.53, "adiabatic electron affinity": 2.78}, "notes": ["Ti(SiH3)3⁺ has 3 new Ti–H contacts at a bonding distance (1.93, 1.94 Å) and 1 new Si–Si contact at a bonding distance (2.32 Å)."]}, {"species": "SiH3", "name": "silyl radical", "spins": {"SiH3": "doublet", "SiH3⁺": "singlet", "SiH3⁻": "singlet"}, "in_ωB97M-V_eV": {"adiabatic ionisation energy": 7.97, "adiabatic electron affinity": 1.45}}], "thresholds": [{"bond dissociation energy at 0 K": "Ti(SiH3)4 → Ti(SiH3)3 + SiH3", "eV": {"ωB97M-V": 1.57, "PBE0-D3(BJ)": 1.64, "r²SCAN-D4": 1.77, "B2GP-PLYP-D3(BJ)": 1.95, "CCSD(T)": 1.88}, "agreement": "They agree on its sign, and span 0.38 eV (24% of ωB97M-V's).", "of_which_eV": {"zero-point": -0.06, "spin–orbit": 0.0}}, {"dissociative ionisation": "e⁻ + Ti(SiH3)4 → Ti(SiH3)3⁺ (rearranged) + SiH3 + 2 e⁻", "eV": {"ωB97M-V": 7.1, "PBE0-D3(BJ)": 7.11, "r²SCAN-D4": 7.36, "B2GP-PLYP-D3(BJ)": 7.56, "CCSD(T)": 7.58}, "agreement": "They agree on its sign, and span 0.48 eV (7% of ωB97M-V's).", "of_which_eV": {"zero-point": 0.12, "spin–orbit": 0.0}, "dissociation_energy_of_Ti(SiH3)4⁺_into_these_in_ωB97M-V_eV": 2.1}, {"dissociative ionisation": "e⁻ + Ti(SiH3)4 → Ti(SiH3)3 + SiH3⁺ + 2 e⁻", "eV": {"ωB97M-V": 9.54, "PBE0-D3(BJ)": 9.87, "r²SCAN-D4": 10.11, "B2GP-PLYP-D3(BJ)": 9.97, "CCSD(T)": 9.97}, "agreement": "They agree on its sign, and span 0.57 eV (6% of ωB97M-V's).", "of_which_eV": {"zero-point": -0.03, "spin–orbit": 0.0}, "dissociation_energy_of_Ti(SiH3)4⁺_into_these_in_ωB97M-V_eV": 4.54}, {"dissociative attachment": "e⁻ + Ti(SiH3)4 → Ti(SiH3)3⁻ + SiH3", "eV": {"ωB97M-V": -1.21, "PBE0-D3(BJ)": -0.98, "r²SCAN-D4": -0.72, "B2GP-PLYP-D3(BJ)": -0.58, "CCSD(T)": -0.73}, "agreement": "They agree on its sign, and span 0.63 eV (52% of ωB97M-V's).", "of_which_eV": {"zero-point": -0.11, "spin–orbit": 0.0}, "dissociation_energy_of_Ti(SiH3)4⁻_into_these_in_ωB97M-V_eV": 1.96}, {"dissociative attachment": "e⁻ + Ti(SiH3)4 → Ti(SiH3)3 + SiH3⁻", "eV": {"ωB97M-V": 0.12, "PBE0-D3(BJ)": 0.33, "r²SCAN-D4": 0.5, "B2GP-PLYP-D3(BJ)": 0.71, "CCSD(T)": 0.5}, "agreement": "They agree on its sign, and span 0.59 eV (492% of ωB97M-V's).", "of_which_eV": {"zero-point": -0.11, "spin–orbit": 0.0}, "dissociation_energy_of_Ti(SiH3)4⁻_into_these_in_ωB97M-V_eV": 3.29}, {"ion pair": "e⁻ + Ti(SiH3)4 → Ti(SiH3)3⁺ (rearranged) + SiH3⁻ + e⁻", "eV": {"ωB97M-V": 5.65, "PBE0-D3(BJ)": 5.8, "r²SCAN-D4": 6.09, "B2GP-PLYP-D3(BJ)": 6.32, "CCSD(T)": 6.2}, "agreement": "They agree on its sign, and span 0.67 eV (12% of ωB97M-V's).", "of_which_eV": {"zero-point": 0.07, "spin–orbit": 0.0}}]}], "notes": ["In ωB97M-V the lowest dissociative ionisation here is e⁻ + Ti(SiH3)4 → Ti(SiH3)3⁺ (rearranged) + SiH3 + 2 e⁻, at 7.10 eV. It's the lowest in the other methods too.", "Of the thresholds given, the lowest whose ion keeps its own bonds is e⁻ + Ti(SiH3)4 → Ti(SiH3)3 + SiH3⁺ + 2 e⁻, at 9.54 eV.", "In ωB97M-V the lowest dissociative attachment here is e⁻ + Ti(SiH3)4 → Ti(SiH3)3⁻ + SiH3, at -1.21 eV. It's the lowest in the other methods too."]}, "structures": [{"species": "Ti(SiH3)4", "spin": "singlet", "in_ωB97X-D3(BJ)": {"parts": [{"part": "Ti", "count": 1, "Hirshfeld_charge_e": 0.28}, {"part": "SiH3", "count": 4, "distances_Å": {"Ti–Si": 2.569}, "Hirshfeld_charge_e": -0.07}], "angles_degrees": {"Si–Ti–Si": [109, 110]}, "zero_point_energy_eV": 2.568, "atoms_Å": "Ti 0.000 0.000 0.000; Si -1.541 -0.381 2.020; H -1.391 0.717 3.021; H -2.972 -0.427 1.598; H -1.220 -1.670 2.701; Si -0.795 -1.489 -1.936; H -2.021 -0.925 -2.574; H 0.259 -1.605 -2.988; H -1.117 -2.865 -1.454; Si 2.418 -0.615 0.619; H 2.764 -0.123 1.985; H 2.616 -2.095 0.600; H 3.386 -0.011 -0.345; Si -0.129 2.464 -0.719; H -1.535 2.962 -0.675; H 0.378 2.642 -2.112; H 0.693 3.327 0.182"}}, {"species": "Ti(SiH3)4⁺", "spin": "doublet", "⟨S²⟩_in_ωB97M-V": 0.76, "starts_relaxed": {"by the learned potential": 18, "by DFT": 3}, "in_ωB97X-D3(BJ)": {"parts": [{"part": "Ti", "count": 1, "Hirshfeld_charge_e": 0.27, "Hirshfeld_spin": 0.81}, {"part": "SiH3", "count": 1, "distances_Å": {"Ti–Si": 2.775}, "Hirshfeld_charge_e": 0.18, "Hirshfeld_spin": 0.06}, {"part": "SiH3", "count": 1, "distances_Å": {"Ti–Si": 2.688}, "Hirshfeld_charge_e": 0.05, "Hirshfeld_spin": 0.04}, {"part": "SiH3", "count": 1, "distances_Å": {"Ti–Si": 2.487}, "Hirshfeld_charge_e": 0.33, "Hirshfeld_spin": 0.05}, {"part": "SiH3", "count": 1, "distances_Å": {"Ti–Si": 2.493}, "Hirshfeld_charge_e": 0.17, "Hirshfeld_spin": 0.04}], "angles_degrees": {"Si–Ti–Si": [50, 55, 93, 104, 115, 119]}, "zero_point_energy_eV": 2.823, "atoms_Å": "Ti 0.000 0.000 0.000; Si -2.517 -0.956 0.675; H -3.769 -0.326 1.138; H -2.292 -2.302 1.245; H -1.451 -0.061 1.353; Si -2.000 -0.864 -1.574; H -3.107 -0.162 -2.290; H 0.272 -1.837 -0.500; H -1.747 -2.163 -2.232; Si 1.830 -1.631 -0.418; H 2.454 -2.183 0.804; H 2.367 -2.192 -1.668; H 1.951 -0.086 -0.489; Si -0.833 1.177 -2.034; H -1.792 2.295 -1.901; H -0.294 1.095 -3.408; H 0.451 1.447 -1.163"}}, {"species": "Ti(SiH3)4⁻", "spin": "doublet", "⟨S²⟩_in_ωB97M-V": 0.76, "starts_relaxed": {"by the learned potential": 18, "by DFT": 3}, "in_ωB97X-D3(BJ)": {"parts": [{"part": "Ti", "count": 1, "Hirshfeld_charge_e": 0.16, "Hirshfeld_spin": 0.97}, {"part": "SiH3", "count": 4, "distances_Å": {"Ti–Si": 2.629}, "Hirshfeld_charge_e": -0.29, "Hirshfeld_spin": 0.01}], "angles_degrees": {"Si–Ti–Si": [96, 101, 114, 115, 116]}, "zero_point_energy_eV": 2.54, "atoms_Å": "Ti 0.000 0.000 0.000; Si -1.297 -0.459 2.240; H -0.873 0.365 3.427; H -2.778 -0.186 2.146; H -1.243 -1.870 2.763; Si -0.848 -1.350 -2.103; H -2.257 -1.066 -2.554; H -0.048 -1.193 -3.369; H -0.855 -2.844 -1.889; Si 2.369 -0.663 0.932; H 2.873 0.166 2.084; H 2.518 -2.076 1.432; H 3.477 -0.543 -0.086; Si -0.183 2.477 -0.877; H -1.559 2.951 -1.267; H 0.652 2.830 -2.080; H 0.250 3.495 0.149"}}], "notes_on_the_results": {"doubts": ["ωB97M-V is 0.55 eV from CCSD(T) for e⁻ + Ti(SiH3)4 → Ti(SiH3)3⁺ (rearranged) + SiH3⁻ + e⁻ (and over 0.35 eV for the adiabatic ionisation energy and 4 more thresholds), so the main value is unsure.", "CCSD(T) is unsure, since its triples move it by 0.68 eV for e⁻ + Ti(SiH3)4 → Ti(SiH3)3⁻ + SiH3.", "In the reference determinant of CCSD(T), Ti(SiH3)4⁺ at the neutral's structure is a mixture of spins (⟨S²⟩ is 0.91, against 0.75 for a pure doublet), which makes CCSD(T) and B2GP-PLYP-D3(BJ) less sure."]}, "run_times": ["ωB97X-D3(BJ) relaxations of a neutral species, with its vibrations, and its single points in four functionals and with spin–orbit coupling, and its ions at that structure, its Hartree–Fock orbitals and its dipole in small fields, in PySCF (17 atoms): 952 s on 8 vCPUs (AMD EPYC).", "CCSD(T) in a quadruple-zeta basis, in PySCF, 12 runs (13 to 17 atoms): 208 to 4,117 s each on 16 vCPUs (AMD EPYC, Intel Xeon).", "search over the ions' shapes, conformers and spins, with the learned potential OrbMol-v2, 3 runs (4 to 17 atoms): 14 to 85 s each on 4 vCPUs (AMD EPYC).", "ωB97X-D3(BJ) relaxations of a cation, with its vibrations, and its single points in four functionals and with spin–orbit coupling, in PySCF (17 atoms): 1,410 s on 8 vCPUs (AMD EPYC).", "ωB97X-D3(BJ) relaxations of an anion, with its vibrations, and its single points in four functionals and with spin–orbit coupling, in PySCF (17 atoms): 1,150 s on 8 vCPUs (AMD EPYC).", "ωB97X-D3(BJ) relaxations of a neutral species, with its vibrations, and its single points in four functionals and with spin–orbit coupling, and its ions at that structure, its Hartree–Fock orbitals and its dipole in small fields, in PySCF, 2 runs (4 to 13 atoms): 38 to 2,084 s each on 4 vCPUs (AMD EPYC, Intel Xeon).", "ωB97X-D3(BJ) relaxations of a cation, with its vibrations, and its single points in four functionals and with spin–orbit coupling, in PySCF, 2 runs (4 to 13 atoms): 35 to 1,734 s each on 4 vCPUs (AMD EPYC).", "ωB97X-D3(BJ) relaxations of an anion, with its vibrations, and its single points in four functionals and with spin–orbit coupling, in PySCF, 2 runs (4 to 13 atoms): 55 to 1,329 s each on 4 vCPUs (AMD EPYC).", "ωB97X-D3(BJ) relaxations of a cation, with a single point in ωB97M-V, in PySCF (13 atoms): 149 s on 4 vCPUs (AMD EPYC).", "CCSD(T) in a quadruple-zeta basis, in PySCF, 3 runs (4 atoms): 8 to 25 s each on 4 vCPUs (AMD EPYC)."]}